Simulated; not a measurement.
{"formula": "RuPdAl2", "space_group": "P4/mmm", "property": "plasma frequency and Fermi velocity", "method": {"name": "r²SCAN", "program": "The DFT code and BoltzTraP2 26.3.1", "known_error": "In our tests on 28 metals, its plasma frequencies missed the measured ones by 13% in the median and were mostly too high, most of all in the magnets Fe and FeSn, at 1.7 and 2.6 times the measured."}, "notes": ["BoltzTraP2 interpolated the bands from 324 irreducible k-points. The sums over the Fermi surface are at 300 K, without spin–orbit coupling. The plasma frequency is Drude's, unscreened. All electrons are taken to have one mean free path λ, which isn't calculated. Correlations that make electrons heavier are left out."], "structure": {"cell": {"a": 3.036, "c": 5.927}, "sites": [["Ru", "1a", 0, 0, 0], ["Pd", "1b", 0, 0, 0.5], ["Al", "2h", 0.5, 0.5, 0.2329]], "relaxed_in": "r²SCAN", "starting_structure": "a calculated one from the Alexandria database"}, "values": {"plasma_frequency_eV": 5.32, "rms_fermi_velocity_1e5_m_per_s": 8.73, "resistivity_times_mean_free_path_1e-16_ohm_m2": 15.5, "lowest_plasma_frequency_eV": 4.47, "highest_plasma_frequency_eV": 5.69, "resistivity_times_mean_free_path_along_best_axis_1e-16_ohm_m2": 13.1, "resistivity_times_mean_free_path_along_worst_axis_1e-16_ohm_m2": 24.4}, "ground_state": {"method": "r²SCAN", "program": "dft", "energy_above_hull_meV_per_atom": 0, "magnetic_order": "none"}, "notes_on_the_results": {"notes": ["The plasma frequency is 5.69 eV in the ab plane and 4.47 along c, with a root mean square of 5.32. On their own k-mesh, these sums have 0.19 states per eV and atom at the Fermi level.", "The resistivity times λ is 13.1 × 10⁻¹⁶ Ω m² in the ab plane and 24.4 along c, with a harmonic mean of 15.5."]}, "run_times": {"this_property": ["r²SCAN single point with band energies, 3 runs (4 atoms, 810 k-points): from 7 s (bands at 135 k-points) to 10 s (bands at 320 k-points) on 4 vCPUs (AMD EPYC), summing to 26 s.", "BoltzTraP2, band interpolation and Boltzmann transport, 2 runs (4 atoms, 4 bands): 9 s (135 irreducible k-points) and 11 s (324 irreducible k-points) on 4 vCPUs (Intel Xeon).", "Together these used 3.1 vCPU-minutes."]}}